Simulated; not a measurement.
{"formula": "NaMgAs", "space_group": "P4/nmm", "property": "vacancy", "of": {"defect": "Mg vacancy", "charge": 0}, "method": {"name": "r²SCAN supercell, relaxed in a fixed cell", "program": "dft", "known_error": "In 25 pure metals the vacancy's energy was 0.3 eV from the measured one on average and up to 1.1 eV off, and five vacancies other than O's in compounds with a gap were 0.2 to 1.1 eV too low; no alloy or metallic compound was checked, and of magnetic compounds only two oxides, whose O vacancies were 0.3 and 0.9 eV too high."}, "notes": ["It is in a supercell of 60 atoms that repeats every 12.1 Å.", "In the compound the chemical potential of Mg is at most its element's, and wherever it is lower, the vacancy costs less by as much.", "Only the neutral defect was calculated, though in a crystal with a gap a charged one may cost less.", "The remaining notes are on the crystal's structure and ground state.", "The gap in r²SCAN is typically 20 to 30% too narrow, by our tests."], "values": {"formation_energy_with_its_atom_put_in_its_element_eV": 3.41, "the_same_with_no_atom_moved_eV": 3.6, "element_as": "hcp Mg (space group P6_3/mmc)", "change_of_net_moment_muB": 1.8}, "structure": {"origin_choice": 2, "cell": {"a": 4.393, "c": 7.111}, "sites": [["Na", "2c", 0.25, 0.25, 0.3674], ["Mg", "2a", 0.75, 0.25, 0], ["As", "2c", 0.25, 0.25, 0.7843]], "relaxed_in": "r²SCAN", "starting_structure": "a measured one from the Crystallography Open Database"}, "ground_state": {"method": "r²SCAN", "program": "dft", "energy_above_hull_meV_per_atom": 0, "magnetic_order": "none"}, "notes_on_the_results": {"notes": ["Relaxing moves the nearest atoms: 4 As by 0.11 Å outwards; 4 Mg by 0.14 Å inwards.", "The crystal's gap in r²SCAN is 1.70 eV, and the vacancy leaves 2.0 empty states about 0.1 eV above the valence band.", "A learned potential (PET-OMat) gave DFT its first guess, and found no other low minimum by pushing the atoms around this vacancy. Two further starting structures for DFT had a new bond between two of the vacancy's anions. Those gave no clearly lower form. Also relaxed: the same site from a starting structure with bonded anions, 0.24 eV higher (its largest move is As's 0.86 Å and its shortest new contact is As–As at 2.68 Å); the same site from a starting structure with bonded anions, 0.38 eV higher (its largest move is As's 0.85 Å and its shortest new contact is As–As at 2.74 Å)."]}, "run_times": {"this_property": ["The learned potential PET-OMat, relaxations of a supercell with a vacancy (59 atoms, 1 defect position): 39 s on 16 vCPUs (AMD EPYC).", "r²SCAN relaxation in a fixed cell, 5 runs (4 k-points): from 17 s (60 atoms, 4 steps) to 33 s (59 atoms, spin-polarised, 3 steps) on 16 vCPUs (AMD EPYC), summing to 2.0 min.", "r²SCAN single point, 8 runs (59 atoms, spin-polarised): from 18 s (4 k-points) to 41 s (16 k-points) on 16 vCPUs (AMD EPYC), summing to 3.3 min.", "r²SCAN single point, 2 runs (6 atoms): 4 s (40 k-points) and 6 s (160 k-points) on 4 vCPUs (AMD EPYC).", "Together these used 96 vCPU-minutes.", "Its runs, timed or not, include those on the perfect crystal, but not any shared ones behind its element's energy."]}}